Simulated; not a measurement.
{"formula": "Mg5CdO6", "space_group": "C2/m", "property": "self-trapping of a carrier as a small polaron", "of": {"carrier": "electron"}, "method": {"name": "r²SCAN supercell at one k-point, searched from several distortions in PBEsol, with the carrier's self-interaction avoided by taking its energy from an orbital of the distorted, neutral cell and its forces from a run with a twentieth of it, and corrected for the cell's size", "program": "VASP 6.6.1, with our DFT code for the permittivities, and pydefect 0.10.1 for the correction", "known_error": "In 34 cases in oxides and halides, of which only three were free holes, it agreed with measurement on whether a carrier traps itself."}, "notes": ["A starting distortion around a single atom was calculated for Cd and Mg, and for no other element.", "Only a few of the crystal's bonds and sites were distorted, so a trap elsewhere isn't ruled out.", "The remaining notes are on the crystal's structure and ground state.", "The gap in r²SCAN is typically 20 to 30% too narrow, by our tests."], "values": {"trapping_energy_eV": 0.0}, "structure": {"cell": {"a": 5.284, "b": 9.145, "c": 5.275, "beta": 109.63}, "sites": [["Mg", "2a", 0, 0, 0], ["Mg", "4g", 0, 0.3331, 0], ["Mg", "4h", 0, 0.1675, 0.5], ["Cd", "2d", 0, 0.5, 0.5], ["O", "4i", 0.2371, 0, 0.7657], ["O", "8j", 0.2373, 0.1761, 0.2434]], "relaxed_in": "r²SCAN", "starting_structure": "a calculated one from the Alexandria database"}, "ground_state": {"method": "r²SCAN", "program": "our DFT code", "energy_above_hull_meV_per_atom": 55, "magnetic_order": "none"}, "notes_on_the_results": {"notes": ["The supercell has 96 atoms, and its images lie 10.6 Å apart. In that cell, at one mean-value k-point, away from Γ, VASP relaxed four starting distortions with PBEsol, in which none bound the electron, and then the likeliest that hadn't stayed localised with r²SCAN. In r²SCAN, at that k-point, the undistorted cell's lowest empty orbital is 56% on O, 24% on Cd and 20% on Mg, counting only what lies within spheres about the atoms, which would miss much of it if it is s-like.", "No self-trapped electron was found. Held on a single Cd (one with 6 O neighbours), it costs 0.8 eV more than a free one in PBEsol. From the likeliest other starting structure it spread too far to count as localised in both functionals, even when the forces that it exerts on the atoms were artificially increased. So the trapping energy is given as 0. A large polaron, wider than the cell, isn't ruled out."]}, "run_times": {"this_property": ["Our DFT code, r²SCAN single point (12 atoms, 100 k-points): 6 s on 4 vCPUs (AMD EPYC).", "Our DFT code, r²SCAN DFPT Γ-point phonons, permittivity and Born charges with their ground state (12 atoms, 100 k-points, further k-points of its own for the field's response): 24 s on 16 vCPUs (AMD EPYC).", "pydefect, finite-size charge corrections: 4 s on 4 vCPUs (AMD EPYC)."]}}